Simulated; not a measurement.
{"material": "amorphous Al₀.₇Ta₀.₃O₁.₅₄N₀.₁₇ on 4H-SiC", "family": "amorphous insulators on GaN and silicon carbide", "design": {"channel": "4H-SiC", "host": "Al", "guest": "Ta", "share": 0.3, "nitrogen": 0.1}, "what": "one periodic stack of amorphous Al₀.₇Ta₀.₃O₁.₅₄N₀.₁₇ and 4H-SiC(0001), with two interfaces", "formula": "Al28Ta12C120H24N8O72Si120", "method": "Quenched from the melt with the learned potential PET-MAD, and partly relaxed in r²SCAN with the channel's inner planes held. The barriers use this stack's line-up, HSE06 edges for the channel, and dielectric-dependent PBE0 edges for the vibrating glass. The channel is two mirrored halves, whose backs are capped with hydrogen and face each other across a gap.", "check_against_measurements": {"summary": "Barriers for holes were compared with 18 photoemission values from three groups, mostly of simple oxides on GaN. A change of insulator within one group's values was 0.63 eV off, against 1.03 eV for predicting no change, but among the metal oxides alone it was hardly better than predicting no change. Barriers for electrons failed the same check (1.6 eV off, no better than no change), and oxynitrides, the interface's own dipole and the other properties are unchecked.", "properties": {"barrier for holes": {"bar": "missed, with an error in a change of 0.63 eV, where 0.5 was allowed and predicting no change gives 1.03", "least_change_taken_as_resolved": "0.65 eV"}}, "failed": {"barrier for electrons": "an error in a change of 1.63 eV, against a bar of 0.50 and 1.60 for predicting no change"}}, "known_limit": "Against 12 measured cases on GaN and SiC, ten of this method's conduction edges were within about 0.8 eV, as often high as low. MgO's was about 3 eV too low, and that of an oxide of Al and Ti 1.5 eV too high. So a change in the barrier for electrons between insulators was no better than predicting none.", "caveats": ["By our own rule, a cell is partly crystallised if its cations' strongest Bragg peak is over half a perfect crystal's. Glassy ones have 0.15 to 0.4 of it, and some lie between.", "The hybrid's gaps of these glasses can miss those of real films by about 2 eV either way. Silica's is 9.9 eV against a measured 8.9 (Afanas'ev and Stesmans, 2000), and MgO's barriers on GaN are 2.3 eV for holes and 0.1 for electrons, against a measured 1.2 and 2.8 (Supardan and colleagues, 2019)."], "against_photoemission": "This very pair wasn't compared. In the check's Al₂O₃ on 4H-SiC, the insulator's conduction edge over the channel's valence edge is 0.82 eV below one group's measured value, and the barrier for holes is 0.71 eV above one group's measured value. Nitrogen moves the valence edge, and this design may miss by another amount.", "quench_ps": 13.8, "partly_crystallised": false, "strongest_bragg_peak_of_the_cations": 0.319, "barriers_ev": {"electrons": 1.189, "holes": 1.751}, "r2scan_gap_at_one_k_point_ev": 2.181, "largest_force_left_ev_angstrom": 0.244, "structure_from_learned_potential": {"lattice_angstrom": [[9.228, 5.328, 0.0], [-9.228, 5.328, 0.0], [0.0, 0.0, 44.66]], "sites_fractional": [["Si", 0.0023, 0.5027, 0.6126], ["Si", 0.1698, 0.8346, 0.6145], ["Si", 0.0055, 0.0043, 0.6136], ["Si", 0.1663, 0.3396, 0.6152], ["Si", 0.3376, 0.676, 0.6153], ["Si", 0.339, 0.1746, 0.6148], ["Si", 0.5044, 0.5015, 0.6128], ["Si", 0.6701, 0.8336, 0.6128], ["Si", 0.5144, 0.0043, 0.6157], ["Si", 0.6699, 0.3377, 0.6109], ["Si", 0.8389, 0.674, 0.6133], ["Si", 0.8389, 0.1754, 0.6144], ["C", 0.1713, 0.6712, 0.5999], ["C", 0.3401, 0.0028, 0.6026], ["C", 0.17, 0.1722, 0.6006], ["C", 0.3369, 0.5063, 0.6015], ["C", 0.5046, 0.8363, 0.5996], ["C", 0.5023, 0.3366, 0.598], ["C", 0.6709, 0.6691, 0.5989], ["C", 0.837, 0.0041, 0.601], ["C", 0.6713, 0.17, 0.599], ["C", 0.8371, 0.5068, 0.5991], ["C", 0.0062, 0.8378, 0.5995], ["C", 0.0024, 0.3367, 0.5986], ["Si", 0.1679, 0.6677, 0.5574], ["Si", 0.3348, 0.0004, 0.5585], ["Si", 0.1672, 0.1679, 0.5579], ["Si", 0.3336, 0.5012, 0.5581], ["Si", 0.5004, 0.8337, 0.5574], ["Si", 0.4998, 0.3336, 0.5566], ["Si", 0.6672, 0.6667, 0.5569], ["Si", 0.834, 0.0011, 0.5578], ["Si", 0.6671, 0.1665, 0.5571], ["Si", 0.8339, 0.5014, 0.557], ["Si", 0.0013, 0.8339, 0.5572], ["Si", 0.0002, 0.3335, 0.5571], ["C", 0.1667, 0.5, 0.5433], ["C", 0.3333, 0.8333, 0.5433], ["C", 0.1667, 1.0, 0.5433], ["C", 0.3333, 0.3333, 0.5433], ["C", 0.5, 0.6667, 0.5433], ["C", 0.5, 0.1667, 0.5433], ["C", 0.6667, 0.5, 0.5433], ["C", 0.8333, 0.8333, 0.5433], ["C", 0.6667, 1.0, 0.5433], ["C", 0.8333, 0.3333, 0.5433], ["C", 0.0, 0.6667, 0.5433], ["C", 0.0, 0.1667, 0.5433], ["Si", 0.1667, 0.5, 0.5009], ["Si", 0.3333, 0.8333, 0.5009], ["Si", 0.1667, 1.0, 0.5009], ["Si", 0.3333, 0.3333, 0.5009], ["Si", 0.5, 0.6667, 0.5009], ["Si", 0.5, 0.1667, 0.5009], ["Si", 0.6667, 0.5, 0.5009], ["Si", 0.8333, 0.8333, 0.5009], ["Si", 0.6667, 1.0, 0.5009], ["Si", 0.8333, 0.3333, 0.5009], ["Si", 0.0, 0.6667, 0.5009], ["Si", 0.0, 0.1667, 0.5009], ["C", 0.1667, 0.6667, 0.4867], ["C", 0.3333, 0.0, 0.4867], ["C", 0.1667, 0.1667, 0.4867], ["C", 0.3333, 0.5, 0.4867], ["C", 0.5, 0.8333, 0.4867], ["C", 0.5, 0.3333, 0.4867], ["C", 0.6667, 0.6667, 0.4867], ["C", 0.8333, 0.0, 0.4867], ["C", 0.6667, 0.1667, 0.4867], ["C", 0.8333, 0.5, 0.4867], ["C", 0.0, 0.8333, 0.4867], ["C", 0.0, 0.3333, 0.4867], ["Si", 0.1667, 0.6667, 0.4445], ["Si", 0.3333, 0.0, 0.4445], ["Si", 0.1667, 0.1667, 0.4445], ["Si", 0.3333, 0.5, 0.4445], ["Si", 0.5, 0.8333, 0.4445], ["Si", 0.5, 0.3333, 0.4445], ["Si", 0.6667, 0.6667, 0.4445], ["Si", 0.8333, 0.0, 0.4445], ["Si", 0.6667, 0.1667, 0.4445], ["Si", 0.8333, 0.5, 0.4445], ["Si", 0.0, 0.8333, 0.4445], ["Si", 0.0, 0.3333, 0.4445], ["C", 1.0, 0.5, 0.4305], ["C", 0.1667, 0.8333, 0.4305], ["C", 0.0, 0.0, 0.4305], ["C", 0.1667, 0.3333, 0.4305], ["C", 0.3333, 0.6667, 0.4305], ["C", 0.3333, 0.1667, 0.4305], ["C", 0.5, 0.5, 0.4305], ["C", 0.6667, 0.8333, 0.4305], ["C", 0.5, 1.0, 0.4305], ["C", 0.6667, 0.3333, 0.4305], ["C", 0.8333, 0.6667, 0.4305], ["C", 0.8333, 0.1667, 0.4305], ["Si", 1.0, 0.5, 0.3881], ["Si", 0.1667, 0.8333, 0.3881], ["Si", 0.0, 0.0, 0.3881], ["Si", 0.1667, 0.3333, 0.3881], ["Si", 0.3333, 0.6667, 0.3881], ["Si", 0.3333, 0.1667, 0.3881], ["Si", 0.5, 0.5, 0.3881], ["Si", 0.6667, 0.8333, 0.3881], ["Si", 0.5, 1.0, 0.3881], ["Si", 0.6667, 0.3333, 0.3881], ["Si", 0.8333, 0.6667, 0.3881], ["Si", 0.8333, 0.1667, 0.3881], ["C", 0.1667, 0.6667, 0.374], ["C", 0.3333, 0.0, 0.374], ["C", 0.1667, 0.1667, 0.374], ["C", 0.3333, 0.5, 0.374], ["C", 0.5, 0.8333, 0.374], ["C", 0.5, 0.3333, 0.374], ["C", 0.6667, 0.6667, 0.374], ["C", 0.8333, 0.0, 0.374], ["C", 0.6667, 0.1667, 0.374], ["C", 0.8333, 0.5, 0.374], ["C", 0.0, 0.8333, 0.374], ["C", 0.0, 0.3333, 0.374], ["H", 0.1667, 0.6667, 0.35], ["H", 0.3333, 0.0, 0.35], ["H", 0.1667, 0.1667, 0.35], ["H", 0.3333, 0.5, 0.35], ["H", 0.5, 0.8333, 0.35], ["H", 0.5, 0.3333, 0.35], ["H", 0.6667, 0.6667, 0.35], ["H", 0.8333, 0.0, 0.35], ["H", 0.6667, 0.1667, 0.35], ["H", 0.8333, 0.5, 0.35], ["H", 0.0, 0.8333, 0.35], ["H", 0.0, 0.3333, 0.35], ["Si", 1.0, 0.5035, 0.0004], ["Si", 0.158, 0.833, 0.9992], ["Si", 0.9982, 0.0021, 0.9996], ["Si", 0.1648, 0.3365, 0.9995], ["Si", 0.3328, 0.6681, 0.9999], ["Si", 0.3284, 0.1682, 0.0017], ["Si", 0.4985, 0.5013, 0.9995], ["Si", 0.6656, 0.8369, 0.0002], ["Si", 0.4975, 0.0016, 0.0008], ["Si", 0.6612, 0.3298, 0.9998], ["Si", 0.8292, 0.6642, 0.0008], ["Si", 0.8318, 0.1689, 0.0007], ["C", 0.1669, 0.6705, 0.0138], ["C", 0.3287, 0.9994, 0.0133], ["C", 0.1636, 0.1687, 0.0144], ["C", 0.3331, 0.502, 0.0141], ["C", 0.4977, 0.8352, 0.014], ["C", 0.4974, 0.3341, 0.0142], ["C", 0.6646, 0.6682, 0.0137], ["C", 0.8323, 0.0021, 0.0141], ["C", 0.664, 0.1665, 0.0144], ["C", 0.8296, 0.4972, 0.014], ["C", 0.9945, 0.8331, 0.0143], ["C", 0.9981, 0.3357, 0.014], ["Si", 0.167, 0.6675, 0.0562], ["Si", 0.3322, 0.9994, 0.0563], ["Si", 0.1661, 0.1673, 0.0565], ["Si", 0.3334, 0.5002, 0.0562], ["Si", 0.4994, 0.8335, 0.0565], ["Si", 0.4996, 0.3338, 0.0565], ["Si", 0.6663, 0.667, 0.0563], ["Si", 0.8334, 0.0002, 0.0563], ["Si", 0.6664, 0.1669, 0.0566], ["Si", 0.8327, 0.4992, 0.0564], ["Si", 0.999, 0.8333, 0.0564], ["Si", 0.9998, 0.3338, 0.0563], ["C", 0.1667, 0.5, 0.0704], ["C", 0.3333, 0.8333, 0.0704], ["C", 0.1667, 1.0, 0.0704], ["C", 0.3333, 0.3333, 0.0704], ["C", 0.5, 0.6667, 0.0704], ["C", 0.5, 0.1667, 0.0704], ["C", 0.6667, 0.5, 0.0704], ["C", 0.8333, 0.8333, 0.0704], ["C", 0.6667, 1.0, 0.0704], ["C", 0.8333, 0.3333, 0.0704], ["C", 0.0, 0.6667, 0.0704], ["C", 0.0, 0.1667, 0.0704], ["Si", 0.1667, 0.5, 0.1128], ["Si", 0.3333, 0.8333, 0.1128], ["Si", 0.1667, 1.0, 0.1128], ["Si", 0.3333, 0.3333, 0.1128], ["Si", 0.5, 0.6667, 0.1128], ["Si", 0.5, 0.1667, 0.1128], ["Si", 0.6667, 0.5, 0.1128], ["Si", 0.8333, 0.8333, 0.1128], ["Si", 0.6667, 1.0, 0.1128], ["Si", 0.8333, 0.3333, 0.1128], ["Si", 0.0, 0.6667, 0.1128], ["Si", 0.0, 0.1667, 0.1128], ["C", 0.1667, 0.6667, 0.1269], ["C", 0.3333, 0.0, 0.1269], ["C", 0.1667, 0.1667, 0.1269], ["C", 0.3333, 0.5, 0.1269], ["C", 0.5, 0.8333, 0.1269], ["C", 0.5, 0.3333, 0.1269], ["C", 0.6667, 0.6667, 0.1269], ["C", 0.8333, 0.0, 0.1269], ["C", 0.6667, 0.1667, 0.1269], ["C", 0.8333, 0.5, 0.1269], ["C", 0.0, 0.8333, 0.1269], ["C", 0.0, 0.3333, 0.1269], ["Si", 0.1667, 0.6667, 0.1691], ["Si", 0.3333, 0.0, 0.1691], ["Si", 0.1667, 0.1667, 0.1691], ["Si", 0.3333, 0.5, 0.1691], ["Si", 0.5, 0.8333, 0.1691], ["Si", 0.5, 0.3333, 0.1691], ["Si", 0.6667, 0.6667, 0.1691], ["Si", 0.8333, 0.0, 0.1691], ["Si", 0.6667, 0.1667, 0.1691], ["Si", 0.8333, 0.5, 0.1691], ["Si", 0.0, 0.8333, 0.1691], ["Si", 0.0, 0.3333, 0.1691], ["C", 1.0, 0.5, 0.1831], ["C", 0.1667, 0.8333, 0.1831], ["C", 0.0, 0.0, 0.1831], ["C", 0.1667, 0.3333, 0.1831], ["C", 0.3333, 0.6667, 0.1831], ["C", 0.3333, 0.1667, 0.1831], ["C", 0.5, 0.5, 0.1831], ["C", 0.6667, 0.8333, 0.1831], ["C", 0.5, 1.0, 0.1831], ["C", 0.6667, 0.3333, 0.1831], ["C", 0.8333, 0.6667, 0.1831], ["C", 0.8333, 0.1667, 0.1831], ["Si", 1.0, 0.5, 0.2255], ["Si", 0.1667, 0.8333, 0.2255], ["Si", 0.0, 0.0, 0.2255], ["Si", 0.1667, 0.3333, 0.2255], ["Si", 0.3333, 0.6667, 0.2255], ["Si", 0.3333, 0.1667, 0.2255], ["Si", 0.5, 0.5, 0.2255], ["Si", 0.6667, 0.8333, 0.2255], ["Si", 0.5, 1.0, 0.2255], ["Si", 0.6667, 0.3333, 0.2255], ["Si", 0.8333, 0.6667, 0.2255], ["Si", 0.8333, 0.1667, 0.2255], ["C", 0.1667, 0.6667, 0.2396], ["C", 0.3333, 0.0, 0.2396], ["C", 0.1667, 0.1667, 0.2396], ["C", 0.3333, 0.5, 0.2396], ["C", 0.5, 0.8333, 0.2396], ["C", 0.5, 0.3333, 0.2396], ["C", 0.6667, 0.6667, 0.2396], ["C", 0.8333, 0.0, 0.2396], ["C", 0.6667, 0.1667, 0.2396], ["C", 0.8333, 0.5, 0.2396], ["C", 0.0, 0.8333, 0.2396], ["C", 0.0, 0.3333, 0.2396], ["H", 0.1667, 0.6667, 0.2636], ["H", 0.3333, 0.0, 0.2636], ["H", 0.1667, 0.1667, 0.2636], ["H", 0.3333, 0.5, 0.2636], ["H", 0.5, 0.8333, 0.2636], ["H", 0.5, 0.3333, 0.2636], ["H", 0.6667, 0.6667, 0.2636], ["H", 0.8333, 0.0, 0.2636], ["H", 0.6667, 0.1667, 0.2636], ["H", 0.8333, 0.5, 0.2636], ["H", 0.0, 0.8333, 0.2636], ["H", 0.0, 0.3333, 0.2636], ["O", 0.8414, 0.6993, 0.6505], ["O", 0.8651, 0.7557, 0.7051], ["O", 0.5138, 0.9607, 0.7905], ["O", 0.9713, 0.849, 0.8206], ["O", 0.8253, 0.1622, 0.9639], ["O", 0.3075, 0.9664, 0.8187], ["Al", 0.1937, 0.9934, 0.7352], ["O", 0.1616, 0.1757, 0.9201], ["O", 0.8067, 0.2911, 0.8892], ["O", 0.0066, 0.0112, 0.9634], ["Al", 0.1699, 0.5178, 0.9409], ["N", 0.6626, 0.1048, 0.7396], ["Al", 0.1469, 0.9663, 0.8057], ["O", 0.7502, 0.942, 0.8119], ["N", 0.1795, 0.4183, 0.7967], ["Al", 0.5214, 0.651, 0.7345], ["Al", 0.5216, 0.8266, 0.6721], ["O", 0.6568, 0.8082, 0.6498], ["Al", 0.1148, 0.9932, 0.9343], ["Al", 0.5074, 0.0795, 0.8189], ["Al", 0.7833, 0.0378, 0.8452], ["O", 0.8495, 0.3391, 0.6968], ["O", 0.0398, 0.6859, 0.8704], ["O", 0.1501, 0.5794, 0.6978], ["O", 0.1021, 0.6852, 0.8084], ["O", 0.0045, 0.5049, 0.6481], ["O", 0.1517, 0.3516, 0.6509], ["O", 0.8956, 0.3393, 0.7853], ["O", 0.6668, 0.5006, 0.6918], ["Al", 0.5698, 0.8256, 0.7977], ["O", 0.1287, 0.8302, 0.9628], ["O", 0.0183, 0.5278, 0.964], ["O", 0.3543, 0.2002, 0.6503], ["O", 0.0403, 0.3778, 0.9159], ["O", 0.6279, 0.0547, 0.8478], ["O", 0.3711, 0.5179, 0.7541], ["Ta", 0.6636, 0.4779, 0.9366], ["Al", 0.1015, 0.7167, 0.7674], ["Al", 0.2831, 0.785, 0.8282], ["O", 0.6661, 0.3637, 0.7435], ["O", 0.3247, 0.1631, 0.9642], ["O", 0.4258, 0.8541, 0.7031], ["Al", 0.5107, 0.3293, 0.6707], ["O", 0.3797, 0.7086, 0.8104], ["Ta", 0.9769, 0.473, 0.8853], ["O", 0.3353, 0.6619, 0.9626], ["O", 0.6158, 0.6881, 0.81], ["O", 0.5518, 0.1977, 0.6905], ["Al", 0.5035, 0.2279, 0.7248], ["Al", 0.7361, 0.2591, 0.7647], ["O", 0.4024, 0.3055, 0.7068], ["Al", 0.688, 0.3661, 0.823], ["Ta", 0.0075, 0.3714, 0.821], ["Al", 0.0164, 0.2116, 0.9336], ["O", 0.3255, 0.827, 0.8655], ["O", 0.1845, 0.1444, 0.8089], ["Al", 0.6128, 0.5511, 0.7894], ["Al", 0.9933, 0.6701, 0.941], ["O", 0.1152, 0.4796, 0.8578], ["N", 0.7633, 0.543, 0.8044], ["Al", 0.827, 0.785, 0.8909], ["Ta", 0.92, 0.6387, 0.8326], ["O", 0.9435, 0.1968, 0.8389], ["Al", 0.2935, 0.5962, 0.7779], ["Ta", 0.49, 0.9454, 0.7453], ["Ta", 0.5104, 0.6753, 0.9334], ["Ta", 0.4573, 0.1414, 0.9355], ["Al", 0.2131, 0.2349, 0.7107], ["N", 0.8698, 0.4353, 0.8424], ["O", 0.7911, 0.675, 0.8583], ["O", 0.3353, 0.5118, 0.9184], ["O", 0.6583, 0.6143, 0.7506], ["N", 0.1644, 0.3473, 0.9617], ["O", 0.3491, 0.7133, 0.6524], ["O", 0.1554, 0.8213, 0.6529], ["O", 0.984, 0.8322, 0.9142], ["O", 0.5538, 0.2423, 0.8488], ["O", 0.8398, 0.1954, 0.6509], ["Al", 0.6393, 0.183, 0.874], ["O", 0.8535, 0.0619, 0.9163], ["O", 0.8261, 0.6407, 0.9638], ["O", 0.1576, 0.8411, 0.7077], ["O", 0.9471, 0.6054, 0.7467], ["O", 0.6637, 0.3325, 0.6471], ["O", 0.8457, 0.5329, 0.9161], ["O", 0.5618, 0.6995, 0.6969], ["O", 0.2583, 0.718, 0.758], ["O", 0.3815, 0.0602, 0.742], ["O", 0.2765, 0.9853, 0.9164], ["O", 0.5249, 0.4994, 0.6495], ["Ta", 0.6809, 0.0041, 0.9353], ["O", 0.2123, 0.1812, 0.7493], ["Al", 0.2434, 0.7573, 0.6855], ["Al", 0.6662, 0.6529, 0.6707], ["N", 0.6362, 0.3176, 0.9612], ["O", 0.8023, 0.9054, 0.8659], ["O", 0.5534, 0.8001, 0.7567], ["O", 0.5046, 0.0171, 0.9632], ["O", 0.6191, 0.2301, 0.7957], ["Al", 0.7065, 0.2201, 0.6717], ["Al", 0.7842, 0.8067, 0.8301], ["Al", 0.3099, 0.3435, 0.9368], ["O", 0.1371, 0.655, 0.9178], ["O", 0.1029, 0.306, 0.7082], ["O", 0.0091, 0.9894, 0.6503], ["O", 0.4821, 0.3186, 0.9165], ["N", 0.5082, 0.505, 0.9607], ["N", 0.6498, 0.8425, 0.962], ["Al", 0.2044, 0.8078, 0.8923], ["O", 0.1186, 0.8925, 0.7682], ["O", 0.1165, 0.0416, 0.7035], ["Ta", 0.0242, 0.8652, 0.679], ["O", 0.4586, 0.3825, 0.7939], ["Ta", 0.2643, 0.3039, 0.7842], ["Ta", 0.0363, 0.3976, 0.6813], ["Ta", 0.7766, 0.5621, 0.7277], ["O", 0.5745, 0.099, 0.91], ["O", 0.5552, 0.0014, 0.6519], ["O", 0.6673, 0.6611, 0.9135], ["O", 0.547, 0.8404, 0.9109]]}, "structure_after_r2scan": {"lattice_angstrom": [[9.228, 5.328, 0.0], [-9.228, 5.328, 0.0], [0.0, 0.0, 44.66]], "sites_fractional": [["Si", 0.0014, 0.5019, 0.6122], ["Si", 0.1688, 0.8323, 0.6139], ["Si", 0.0045, 0.0012, 0.6143], ["Si", 0.1657, 0.3387, 0.6148], ["Si", 0.3375, 0.6745, 0.6147], ["Si", 0.3372, 0.1721, 0.6146], ["Si", 0.5024, 0.4991, 0.6121], ["Si", 0.6691, 0.8314, 0.6127], ["Si", 0.5139, 0.0035, 0.6155], ["Si", 0.667, 0.3353, 0.6107], ["Si", 0.8365, 0.6713, 0.6127], ["Si", 0.8384, 0.1755, 0.615], ["C", 0.1705, 0.6693, 0.5996], ["C", 0.3392, 0.0013, 0.6025], ["C", 0.1681, 0.1703, 0.6008], ["C", 0.3357, 0.5046, 0.6012], ["C", 0.5043, 0.8355, 0.5995], ["C", 0.5004, 0.3342, 0.5977], ["C", 0.669, 0.6672, 0.5985], ["C", 0.8365, 0.0035, 0.6019], ["C", 0.6715, 0.1693, 0.599], ["C", 0.8353, 0.5041, 0.5991], ["C", 0.0049, 0.8359, 0.5994], ["C", 0.0014, 0.3354, 0.5987], ["Si", 0.1678, 0.6672, 0.5573], ["Si", 0.3348, 0.0001, 0.5584], ["Si", 0.1667, 0.1674, 0.558], ["Si", 0.3333, 0.5009, 0.5579], ["Si", 0.5004, 0.8336, 0.5574], ["Si", 0.4995, 0.3332, 0.5565], ["Si", 0.6669, 0.6664, 0.5568], ["Si", 0.8341, 0.0013, 0.5581], ["Si", 0.6675, 0.1665, 0.5572], ["Si", 0.8336, 0.5009, 0.557], ["Si", 0.0011, 0.8337, 0.5572], ["Si", 0.9997, 0.3329, 0.5571], ["C", 0.1667, 0.5, 0.5433], ["C", 0.3333, 0.8333, 0.5433], ["C", 0.1667, 1.0, 0.5433], ["C", 0.3333, 0.3333, 0.5433], ["C", 0.5, 0.6667, 0.5433], ["C", 0.5, 0.1667, 0.5433], ["C", 0.6667, 0.5, 0.5433], ["C", 0.8333, 0.8333, 0.5433], ["C", 0.6667, 1.0, 0.5433], ["C", 0.8333, 0.3333, 0.5433], ["C", 0.0, 0.6667, 0.5433], ["C", 0.0, 0.1667, 0.5433], ["Si", 0.1667, 0.5, 0.5009], ["Si", 0.3333, 0.8333, 0.5009], ["Si", 0.1667, 1.0, 0.5009], ["Si", 0.3333, 0.3333, 0.5009], ["Si", 0.5, 0.6667, 0.5009], ["Si", 0.5, 0.1667, 0.5009], ["Si", 0.6667, 0.5, 0.5009], ["Si", 0.8333, 0.8333, 0.5009], ["Si", 0.6667, 1.0, 0.5009], ["Si", 0.8333, 0.3333, 0.5009], ["Si", 0.0, 0.6667, 0.5009], ["Si", 0.0, 0.1667, 0.5009], ["C", 0.1667, 0.6667, 0.4867], ["C", 0.3333, 0.0, 0.4867], ["C", 0.1667, 0.1667, 0.4867], ["C", 0.3333, 0.5, 0.4867], ["C", 0.5, 0.8333, 0.4867], ["C", 0.5, 0.3333, 0.4867], ["C", 0.6667, 0.6667, 0.4867], ["C", 0.8333, 0.0, 0.4867], ["C", 0.6667, 0.1667, 0.4867], ["C", 0.8333, 0.5, 0.4867], ["C", 0.0, 0.8333, 0.4867], ["C", 0.0, 0.3333, 0.4867], ["Si", 0.1667, 0.6667, 0.4445], ["Si", 0.3333, 0.0, 0.4445], ["Si", 0.1667, 0.1667, 0.4445], ["Si", 0.3333, 0.5, 0.4445], ["Si", 0.5, 0.8333, 0.4445], ["Si", 0.5, 0.3333, 0.4445], ["Si", 0.6667, 0.6667, 0.4445], ["Si", 0.8333, 0.0, 0.4445], ["Si", 0.6667, 0.1667, 0.4445], ["Si", 0.8333, 0.5, 0.4445], ["Si", 0.0, 0.8333, 0.4445], ["Si", 0.0, 0.3333, 0.4445], ["C", 1.0, 0.5, 0.4305], ["C", 0.1667, 0.8333, 0.4305], ["C", 0.0, 0.0, 0.4305], ["C", 0.1667, 0.3333, 0.4305], ["C", 0.3333, 0.6667, 0.4305], ["C", 0.3333, 0.1667, 0.4305], ["C", 0.5, 0.5, 0.4305], ["C", 0.6667, 0.8333, 0.4305], ["C", 0.5, 1.0, 0.4305], ["C", 0.6667, 0.3333, 0.4305], ["C", 0.8333, 0.6667, 0.4305], ["C", 0.8333, 0.1667, 0.4305], ["Si", 1.0, 0.5, 0.3881], ["Si", 0.1667, 0.8333, 0.3881], ["Si", 0.0, 0.0, 0.3881], ["Si", 0.1667, 0.3333, 0.3881], ["Si", 0.3333, 0.6667, 0.3881], ["Si", 0.3333, 0.1667, 0.3881], ["Si", 0.5, 0.5, 0.3881], ["Si", 0.6667, 0.8333, 0.3881], ["Si", 0.5, 1.0, 0.3881], ["Si", 0.6667, 0.3333, 0.3881], ["Si", 0.8333, 0.6667, 0.3881], ["Si", 0.8333, 0.1667, 0.3881], ["C", 0.1667, 0.6667, 0.374], ["C", 0.3333, 0.0, 0.374], ["C", 0.1667, 0.1667, 0.374], ["C", 0.3333, 0.5, 0.374], ["C", 0.5, 0.8333, 0.374], ["C", 0.5, 0.3333, 0.374], ["C", 0.6667, 0.6667, 0.374], ["C", 0.8333, 0.0, 0.374], ["C", 0.6667, 0.1667, 0.374], ["C", 0.8333, 0.5, 0.374], ["C", 0.0, 0.8333, 0.374], ["C", 0.0, 0.3333, 0.374], ["H", 0.1667, 0.6667, 0.35], ["H", 0.3333, 0.0, 0.35], ["H", 0.1667, 0.1667, 0.35], ["H", 0.3333, 0.5, 0.35], ["H", 0.5, 0.8333, 0.35], ["H", 0.5, 0.3333, 0.35], ["H", 0.6667, 0.6667, 0.35], ["H", 0.8333, 0.0, 0.35], ["H", 0.6667, 0.1667, 0.35], ["H", 0.8333, 0.5, 0.35], ["H", 0.0, 0.8333, 0.35], ["H", 0.0, 0.3333, 0.35], ["Si", 0.9986, 0.4992, 0.0005], ["Si", 0.157, 0.829, 0.9991], ["Si", 0.9969, 0.9979, 0.9994], ["Si", 0.1631, 0.332, 0.9999], ["Si", 0.3317, 0.6637, 0.9998], ["Si", 0.328, 0.1637, 0.0014], ["Si", 0.4967, 0.4951, 0.9991], ["Si", 0.6636, 0.8313, 0.0], ["Si", 0.4975, 0.9975, 0.0008], ["Si", 0.6603, 0.3251, 0.9999], ["Si", 0.828, 0.6596, 0.0004], ["Si", 0.8311, 0.1639, 0.0004], ["C", 0.166, 0.6669, 0.0136], ["C", 0.3283, 0.9956, 0.0131], ["C", 0.1631, 0.1644, 0.0143], ["C", 0.3321, 0.4981, 0.014], ["C", 0.4966, 0.8311, 0.0139], ["C", 0.4962, 0.3296, 0.0142], ["C", 0.6633, 0.6634, 0.0133], ["C", 0.8311, 0.9975, 0.0139], ["C", 0.664, 0.1626, 0.0143], ["C", 0.8288, 0.4939, 0.014], ["C", 0.9935, 0.8294, 0.014], ["C", 0.9963, 0.3315, 0.0141], ["Si", 0.167, 0.6671, 0.0561], ["Si", 0.3321, 0.9986, 0.0562], ["Si", 0.166, 0.1665, 0.0564], ["Si", 0.3334, 0.4996, 0.0561], ["Si", 0.4991, 0.8328, 0.0563], ["Si", 0.4992, 0.333, 0.0564], ["Si", 0.666, 0.6661, 0.056], ["Si", 0.8331, 0.9994, 0.0562], ["Si", 0.6666, 0.1663, 0.0565], ["Si", 0.8324, 0.4984, 0.0563], ["Si", 0.9985, 0.8326, 0.0562], ["Si", 0.9992, 0.333, 0.0563], ["C", 0.1667, 0.5, 0.0704], ["C", 0.3333, 0.8333, 0.0704], ["C", 0.1667, 1.0, 0.0704], ["C", 0.3333, 0.3333, 0.0704], ["C", 0.5, 0.6667, 0.0704], ["C", 0.5, 0.1667, 0.0704], ["C", 0.6667, 0.5, 0.0704], ["C", 0.8333, 0.8333, 0.0704], ["C", 0.6667, 1.0, 0.0704], ["C", 0.8333, 0.3333, 0.0704], ["C", 0.0, 0.6667, 0.0704], ["C", 0.0, 0.1667, 0.0704], ["Si", 0.1667, 0.5, 0.1128], ["Si", 0.3333, 0.8333, 0.1128], ["Si", 0.1667, 1.0, 0.1128], ["Si", 0.3333, 0.3333, 0.1128], ["Si", 0.5, 0.6667, 0.1128], ["Si", 0.5, 0.1667, 0.1128], ["Si", 0.6667, 0.5, 0.1128], ["Si", 0.8333, 0.8333, 0.1128], ["Si", 0.6667, 1.0, 0.1128], ["Si", 0.8333, 0.3333, 0.1128], ["Si", 0.0, 0.6667, 0.1128], ["Si", 0.0, 0.1667, 0.1128], ["C", 0.1667, 0.6667, 0.1269], ["C", 0.3333, 0.0, 0.1269], ["C", 0.1667, 0.1667, 0.1269], ["C", 0.3333, 0.5, 0.1269], ["C", 0.5, 0.8333, 0.1269], ["C", 0.5, 0.3333, 0.1269], ["C", 0.6667, 0.6667, 0.1269], ["C", 0.8333, 0.0, 0.1269], ["C", 0.6667, 0.1667, 0.1269], ["C", 0.8333, 0.5, 0.1269], ["C", 0.0, 0.8333, 0.1269], ["C", 0.0, 0.3333, 0.1269], ["Si", 0.1667, 0.6667, 0.1691], ["Si", 0.3333, 0.0, 0.1691], ["Si", 0.1667, 0.1667, 0.1691], ["Si", 0.3333, 0.5, 0.1691], ["Si", 0.5, 0.8333, 0.1691], ["Si", 0.5, 0.3333, 0.1691], ["Si", 0.6667, 0.6667, 0.1691], ["Si", 0.8333, 0.0, 0.1691], ["Si", 0.6667, 0.1667, 0.1691], ["Si", 0.8333, 0.5, 0.1691], ["Si", 0.0, 0.8333, 0.1691], ["Si", 0.0, 0.3333, 0.1691], ["C", 1.0, 0.5, 0.1831], ["C", 0.1667, 0.8333, 0.1831], ["C", 0.0, 0.0, 0.1831], ["C", 0.1667, 0.3333, 0.1831], ["C", 0.3333, 0.6667, 0.1831], ["C", 0.3333, 0.1667, 0.1831], ["C", 0.5, 0.5, 0.1831], ["C", 0.6667, 0.8333, 0.1831], ["C", 0.5, 1.0, 0.1831], ["C", 0.6667, 0.3333, 0.1831], ["C", 0.8333, 0.6667, 0.1831], ["C", 0.8333, 0.1667, 0.1831], ["Si", 1.0, 0.5, 0.2255], ["Si", 0.1667, 0.8333, 0.2255], ["Si", 0.0, 0.0, 0.2255], ["Si", 0.1667, 0.3333, 0.2255], ["Si", 0.3333, 0.6667, 0.2255], ["Si", 0.3333, 0.1667, 0.2255], ["Si", 0.5, 0.5, 0.2255], ["Si", 0.6667, 0.8333, 0.2255], ["Si", 0.5, 1.0, 0.2255], ["Si", 0.6667, 0.3333, 0.2255], ["Si", 0.8333, 0.6667, 0.2255], ["Si", 0.8333, 0.1667, 0.2255], ["C", 0.1667, 0.6667, 0.2396], ["C", 0.3333, 0.0, 0.2396], ["C", 0.1667, 0.1667, 0.2396], ["C", 0.3333, 0.5, 0.2396], ["C", 0.5, 0.8333, 0.2396], ["C", 0.5, 0.3333, 0.2396], ["C", 0.6667, 0.6667, 0.2396], ["C", 0.8333, 0.0, 0.2396], ["C", 0.6667, 0.1667, 0.2396], ["C", 0.8333, 0.5, 0.2396], ["C", 0.0, 0.8333, 0.2396], ["C", 0.0, 0.3333, 0.2396], ["H", 0.1667, 0.6667, 0.2636], ["H", 0.3333, 0.0, 0.2636], ["H", 0.1667, 0.1667, 0.2636], ["H", 0.3333, 0.5, 0.2636], ["H", 0.5, 0.8333, 0.2636], ["H", 0.5, 0.3333, 0.2636], ["H", 0.6667, 0.6667, 0.2636], ["H", 0.8333, 0.0, 0.2636], ["H", 0.6667, 0.1667, 0.2636], ["H", 0.8333, 0.5, 0.2636], ["H", 0.0, 0.8333, 0.2636], ["H", 0.0, 0.3333, 0.2636], ["O", 0.8361, 0.6924, 0.6496], ["O", 0.8786, 0.7218, 0.704], ["O", 0.5204, 0.9429, 0.7897], ["O", 0.9768, 0.8314, 0.8202], ["O", 0.8276, 0.1528, 0.9634], ["O", 0.3125, 0.9449, 0.8185], ["Al", 0.1956, 0.9756, 0.7353], ["O", 0.1613, 0.167, 0.9207], ["O", 0.8015, 0.2798, 0.89], ["O", 0.0044, 0.0069, 0.9629], ["Al", 0.1663, 0.5072, 0.9413], ["N", 0.6698, 0.0852, 0.7379], ["Al", 0.1539, 0.9494, 0.8059], ["O", 0.7523, 0.9235, 0.8122], ["N", 0.1874, 0.4022, 0.7974], ["Al", 0.5382, 0.6299, 0.7343], ["Al", 0.5246, 0.8157, 0.6728], ["O", 0.6561, 0.8034, 0.6495], ["Al", 0.1131, 0.9819, 0.9343], ["Al", 0.5113, 0.0591, 0.8189], ["Al", 0.7848, 0.0176, 0.8457], ["O", 0.8442, 0.375, 0.6973], ["O", 0.0409, 0.669, 0.8704], ["O", 0.1568, 0.5704, 0.6962], ["O", 0.1085, 0.6654, 0.8086], ["O", 0.0033, 0.5026, 0.648], ["O", 0.1486, 0.3532, 0.6507], ["O", 0.8993, 0.3157, 0.7851], ["O", 0.6535, 0.4866, 0.6906], ["Al", 0.5769, 0.8059, 0.7964], ["O", 0.1269, 0.8252, 0.9625], ["O", 0.0158, 0.5203, 0.964], ["O", 0.3493, 0.1935, 0.6501], ["O", 0.0373, 0.364, 0.9164], ["O", 0.63, 0.0357, 0.8484], ["O", 0.3792, 0.5004, 0.7538], ["Ta", 0.663, 0.4662, 0.9358], ["Al", 0.1058, 0.6975, 0.7677], ["Al", 0.2886, 0.764, 0.8285], ["O", 0.6638, 0.3369, 0.7439], ["O", 0.3242, 0.1566, 0.9636], ["O", 0.429, 0.8451, 0.7025], ["Al", 0.5016, 0.3222, 0.6711], ["O", 0.3884, 0.6921, 0.8102], ["Ta", 0.9773, 0.4566, 0.8853], ["O", 0.3337, 0.6537, 0.9623], ["O", 0.6293, 0.6703, 0.8061], ["O", 0.545, 0.1912, 0.6913], ["Al", 0.4929, 0.2184, 0.7256], ["Al", 0.7374, 0.2343, 0.7648], ["O", 0.3886, 0.2905, 0.7069], ["Al", 0.6912, 0.3466, 0.8227], ["Ta", 0.0107, 0.3524, 0.8211], ["Al", 0.0104, 0.1957, 0.9353], ["O", 0.3263, 0.8072, 0.8658], ["O", 0.1971, 0.129, 0.8095], ["Al", 0.63, 0.5333, 0.785], ["Al", 0.9914, 0.6618, 0.9408], ["O", 0.1164, 0.4603, 0.8584], ["N", 0.773, 0.5227, 0.8036], ["Al", 0.8247, 0.7631, 0.8904], ["Ta", 0.9236, 0.62, 0.8319], ["O", 0.9446, 0.1774, 0.8389], ["Al", 0.3014, 0.5788, 0.7775], ["Ta", 0.4966, 0.9289, 0.7451], ["Ta", 0.5081, 0.6648, 0.9333], ["Ta", 0.4563, 0.1317, 0.9353], ["Al", 0.1987, 0.2178, 0.7123], ["N", 0.8741, 0.4171, 0.8422], ["O", 0.7912, 0.6544, 0.8574], ["O", 0.3314, 0.5021, 0.9185], ["O", 0.6691, 0.5828, 0.7466], ["N", 0.1597, 0.3388, 0.9621], ["O", 0.352, 0.7129, 0.6519], ["O", 0.1552, 0.8143, 0.6522], ["O", 0.982, 0.8189, 0.9142], ["O", 0.5545, 0.222, 0.848], ["O", 0.8412, 0.2035, 0.6525], ["Al", 0.6378, 0.1649, 0.8741], ["O", 0.8501, 0.0514, 0.9157], ["O", 0.8242, 0.6333, 0.9634], ["O", 0.1679, 0.8349, 0.7065], ["O", 0.9521, 0.5845, 0.7469], ["O", 0.6528, 0.3218, 0.6468], ["O", 0.8461, 0.5243, 0.916], ["O", 0.5661, 0.6912, 0.6968], ["O", 0.2619, 0.6984, 0.7578], ["O", 0.3854, 0.0463, 0.7422], ["O", 0.2752, 0.9751, 0.9159], ["O", 0.5184, 0.4936, 0.6487], ["Ta", 0.6778, 0.9931, 0.9349], ["O", 0.2104, 0.1667, 0.7502], ["Al", 0.2501, 0.7516, 0.6844], ["Al", 0.6631, 0.6402, 0.6702], ["N", 0.6346, 0.3085, 0.9612], ["O", 0.8046, 0.885, 0.8656], ["O", 0.5586, 0.7805, 0.7556], ["O", 0.5064, 0.0096, 0.9631], ["O", 0.6242, 0.2084, 0.7959], ["Al", 0.6879, 0.2043, 0.6704], ["Al", 0.7872, 0.787, 0.8292], ["Al", 0.3041, 0.3357, 0.9381], ["O", 0.1364, 0.6432, 0.9181], ["O", 0.0825, 0.2839, 0.7067], ["O", 0.0089, 0.9819, 0.6509], ["O", 0.4947, 0.307, 0.9142], ["N", 0.5016, 0.4901, 0.9599], ["N", 0.6454, 0.831, 0.9617], ["Al", 0.205, 0.7921, 0.8922], ["O", 0.124, 0.8743, 0.7684], ["O", 0.1077, 0.0236, 0.7055], ["Ta", 0.0254, 0.8536, 0.6789], ["O", 0.4719, 0.366, 0.7921], ["Ta", 0.2758, 0.2899, 0.7851], ["Ta", 0.032, 0.392, 0.6803], ["Ta", 0.7948, 0.5118, 0.721], ["O", 0.5689, 0.0813, 0.9097], ["O", 0.5607, 0.0054, 0.6517], ["O", 0.663, 0.6459, 0.9129], ["O", 0.55, 0.8287, 0.9099]]}, "definitions": "The barrier for holes is the channel's valence edge less the insulator's, and that for electrons is the insulator's conduction edge less the channel's. By our own rule, the glass's valence edge passes over one filled level for every 20 anions, which in oxides usually puts it 0.2 to 0.7 eV under the highest, and with nitrogen can put it further. Its conduction edge passes over up to as many empty levels that are spread over fewer than ten atoms.", "run_times": ["r²SCAN and HSE06 on the channel's crystal (8 atoms): 8 s on 16 vCPUs (Intel Xeon).", "melt, quench and vibrations of the glass with PET-MAD, 6 runs (117 atoms): 2,170 to 2,951 s each on 4 vCPUs (AMD EPYC).", "r²SCAN relaxation of the glass in the DFT code, 6 runs (117 atoms): 241 to 539 s each on 16 vCPUs (AMD EPYC, Intel Xeon).", "levels of the glass in the DFT code, once with HSE06 and twice with dielectric-dependent PBE0, 6 runs (117 atoms): 189 to 455 s each on 16 vCPUs (AMD EPYC).", "melt and quench of the insulator on the channel with PET-MAD, 10 runs (288 atoms): 1,236 to 1,869 s each on 16 vCPUs (AMD EPYC).", "r²SCAN relaxation of the stack in the DFT code, 10 runs (384 atoms): 249 to 500 s each on 16 vCPUs (AMD EPYC, Intel Xeon)."]}